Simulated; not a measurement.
{"formula": "InAsF6", "space_group": "R-3", "property": "band gap", "method": {"name": "HSE06, without phonons or spin–orbit coupling, but for the values that name the coupling", "program": "dft", "known_error": "In our tests on ten ionic halides to which it gave 4 to 6 eV, HSE06 was 1.1 to 2.6 eV narrower than the measured band gap."}, "notes": ["HSE06's band edges were sought on its k-mesh, at points where the ground state's bands lie at or near their edges, and where its own levels pointed to a narrower gap. So a place that symmetry doesn't fix is usually taken from those bands, and is only rough.", "Coordinates of k are in the reciprocal axes of the conventional cell."], "structure": {"cell": {"a": 7.447, "c": 7.561}, "sites": [["In", "3a", 0, 0, 0], ["As", "3b", 0, 0, 0.5], ["F", "18f", 0.0593, 0.2128, 0.6344]], "relaxed_in": "r²SCAN", "starting_structure": "a calculated one from the Materials Project"}, "values": {"band_gap_eV": 4.78, "gap_type": "indirect", "valence_top_at": "near k = (0.06, 0.61, 0.58)", "conduction_bottom_at": "zone-boundary point k = (0.5, 0, 0.5)", "least_direct_gap_eV": 4.95, "least_direct_gap_at": "zone-boundary point k = (0.5, 0, 0.5)", "band_gap_with_spin_orbit_eV": 4.77}, "ground_state": {"method": "r²SCAN", "program": "dft", "energy_above_hull_meV_per_atom": 279, "band_gap_eV": 4.02, "magnetic_order": "none"}, "notes_on_the_results": {"notes": ["The gap with spin–orbit coupling is HSE06's, less the 0.01 eV that the coupling takes from the gap in r²SCAN on this structure."]}, "run_times": {"this_property": ["HSE06 single point with band energies (8 atoms, 54 k-points, bands at 3 k-points): 11 s on 16 vCPUs (AMD EPYC).", "r²SCAN+SOC single point with band energies (8 atoms, 81 k-points, with a search for the band edges over many further k-points): 8 s on 16 vCPUs (AMD EPYC).", "Together these used 5.1 vCPU-minutes.", "Of these, the runs added for a study of the band edges with spin–orbit coupling (methods run: r²SCAN+SOC) used 2.1 vCPU-minutes.", "A calculation may also rest on runs that weren't added for it."]}}